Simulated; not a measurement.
{"formula": "MgHgSeS", "space_group": "R3m", "property": "orbital make-up of the electronic states", "method": {"name": "r²SCAN+rVV10, with Löwdin's projections of the states", "program": "our DFT code", "known_error": "In our tests on 61 crystals, our DFT code and VASP agreed within 0.05 eV on a centre and 1 point on a share nine times in ten, but another choice of orbitals often changes a share by 10 to 60% of itself, and typically moves a centre by 0.1 eV, or by 0.3 for an early metal's d and 0.7 for a metal's p."}, "notes": ["Our DFT code projects the states on free atoms' orbitals, made orthogonal by Löwdin's method, and our own script averages over energy, so counts and shares are approximate.", "A shell's centre is the mean energy of the middle 80% of its filled states, over all its element's atoms, and its marks are the means around their 10% and 90% points. Its count includes its share of the bonds, so a formally empty shell has one too.", "Energies are from the valence-band top, and states are counted down to −17 eV. A shell may have gaps between its marks, so its centre is a mean and needn't be a level. Weight in a distant band can pull a mark far out, and the centre too.", "The shares of the highest filled and the lowest empty state are means over any states that are degenerate with them. Those within 0.3 eV can differ, since a flatter band nearby can outweigh that state.", "These states are calculated without spin–orbit coupling, which would split Hg 5d and Se 4p.", "The remaining notes are on the crystal's structure and ground state.", "Without spin–orbit coupling, a narrow gap in r²SCAN+rVV10 of a compound of Sb, Te, Hg or Tl can be too wide as well as too narrow."], "caution": "Some of these results are doubtful; see the notes after them.", "structure": {"cell": {"a": 4.172, "c": 20.421}, "sites": [["Mg", "3a", 0, 0, 0], ["Hg", "3a", 0, 0, 0.4888], ["Se", "3a", 0, 0, 0.8739], ["S", "3a", 0, 0, 0.3639]], "relaxed_in": "r²SCAN+rVV10", "starting_structure": "a calculated one from the Alexandria database"}, "values": {"filled_shells": {"Hg 5d": {"electrons_per_atom": 10.0, "centre_eV": -6.57, "lower_mark_eV": -6.9, "upper_mark_eV": -5.1}, "Se 4p": {"electrons_per_atom": 5.1, "centre_eV": -2.33, "lower_mark_eV": -5.8, "upper_mark_eV": -0.7}, "S 3p": {"electrons_per_atom": 5.3, "centre_eV": -2.86, "lower_mark_eV": -4.8, "upper_mark_eV": -1.6}}, "shares_within_0.3_eV_of_the_valence_band_top_percent": {"Se 4p": 84, "Hg 5d": 10, "S 3p": 3, "the rest": 3}, "shares_within_0.3_eV_of_the_conduction_band_bottom_percent": {"Se 4p": 16, "S 3p": 5, "Hg 5d": 1, "the rest": 78}, "shares_of_the_highest_filled_state_percent": {"Se 4p": 85, "Hg 5d": 10, "S 3p": 3, "the rest": 2}, "shares_of_the_lowest_empty_state_percent": {"Se 4p": 10, "S 3p": 2, "the rest": 88}}, "ground_state": {"method": "r²SCAN+rVV10", "program": "our DFT code", "energy_above_hull_meV_per_atom": 99, "magnetic_order": "none"}, "notes_on_the_results": {"notes": ["The rest of the states lies in shells that aren't named, such as most elements' outer s, or in no orbital, as between the atoms. At the conduction-band bottom it is so large that the named shells are a poor description. Most metals' empty p shells aren't projected on, so their neighbours' counts and shares take in part of that weight."]}, "run_times": {"this_property": ["Our DFT code, r²SCAN+rVV10 single point with density of states (4 atoms, 8×8×8 k-mesh, 16×16×16 k-mesh for the density of states): 14 s on 16 vCPUs (AMD EPYC)."]}}